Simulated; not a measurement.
{"formula": "LiC2HO4·H2O", "space_group": "P1", "property": "relaxed structure and formation energy", "method": {"name": "r²SCAN", "program": "dft", "known_error": "On layered and molecular crystals in our tests, it missed measured formation enthalpies by 0.09 eV per atom on average, and without dispersion forces made volumes 4% too large. Its competing phases and elements may have used any of our builds. Put on one zero, their energies agreed within 0.13 meV per atom in nine of ten, but about one magnetic run in fifty ended in another state."}, "notes": ["A learned potential took the relaxation's first steps, and DFT finished it. No distortion of lower symmetry was looked for, except any that an order of spins or orbitals brings, so the crystal may be unstable against one.", "The hull is built from a list of measured and predicted phases of these elements, in the same method. Most of those were relaxed by a learned potential and then loosely by DFT, which in a few left the potential's cell as it was.", "The formation energy leaves out zero-point energy, which matters with so much hydrogen.", "A label such as H1 counts that element's sites, in the structure's order.", "The formation energy is relative to bcc Li, H₂ molecules, graphite and O₂ molecules.", "Our list of phases has no other structure of this formula, so none was compared.", "The gap in r²SCAN is typically 20 to 30% too narrow, by our tests."], "structure": {"cell": {"a": 3.379, "b": 5.018, "c": 6.123, "alpha": 78.45, "beta": 84.81, "gamma": 81.87}, "sites": [["Li", "1a", 0, 0, 0], ["H", "1a", 0.3968, 0.3753, 0.0465], ["H", "1a", 0.4563, 0.3351, 0.8012], ["H", "1a", 0.7241, 0.2204, 0.428], ["C", "1a", 0.0732, 0.8682, 0.5054], ["C", "1a", 0.2929, 0.6343, 0.3922], ["O", "1a", 0.0895, 0.87, 0.7023], ["O", "1a", 0.2496, 0.6509, 0.1904], ["O", "1a", 0.4544, 0.2325, 0.9555], ["O", "1a", 0.5029, 0.4474, 0.517], ["O", "1a", 0.8767, 0.0562, 0.36]], "relaxed_in": "r²SCAN", "before_relaxation": {"source": "a calculated one from the Materials Project", "space_group": "P1", "cell": {"a": 3.606, "b": 5.191, "c": 6.161, "alpha": 79.14, "beta": 84.95, "gamma": 77.61}, "sites": [["Li", "1a", 0, 0, 0], ["H", "1a", 0.3797, 0.362, 0.0503], ["H", "1a", 0.4348, 0.3192, 0.8041], ["H", "1a", 0.703, 0.2185, 0.432], ["C", "1a", 0.0625, 0.8623, 0.5047], ["C", "1a", 0.2807, 0.6255, 0.3927], ["O", "1a", 0.0776, 0.8633, 0.7032], ["O", "1a", 0.2454, 0.6412, 0.1898], ["O", "1a", 0.4363, 0.2188, 0.9582], ["O", "1a", 0.4825, 0.4331, 0.5199], ["O", "1a", 0.8681, 0.0518, 0.3601]]}}, "values": {"formation_energy_eV_per_atom": -1.305, "energy_above_hull_meV_per_atom": 54, "cohesive_energy_eV_per_atom": 4.76, "band_gap_eV": 3.83, "gap_is_direct": false, "least_direct_gap_eV": 3.94, "density_g_per_cm3": 1.88, "volume_Å3_per_atom": 9.13, "magnetic_order": "none", "dimensions_of_bonding": 2, "is_polar": true, "nearest_neighbours_Å": {"H–O": 0.98, "C–O": 1.21, "Li–O": 2.02}, "neighbours": {"Li": "5 O at 2.02 to 2.27 Å", "H1": "1 O at 0.98 Å, facing 1 O at 1.77 Å (O–H···O 174°)", "H2": "1 O at 0.98 Å, facing 1 O at 1.72 Å (O–H···O 168°)", "H3": "1 O at 1.05 Å, facing 1 O at 1.44 Å (O–H···O 178°)", "C1 and C2": "2 O at 1.21 to 1.31 Å (126 to 127° apart) and 1 C at 1.55 Å", "O1 and O2": "1 C at 1.21 to 1.24 Å and 1 Li at 2.02 to 2.04 Å", "O3": "2 H at 0.98 Å (104° apart) and 2 Li at 2.02 and 2.05 Å (Li–O–Li 112°)", "O4": "1 C at 1.26 Å", "O5": "1 H at 1.05 Å, 1 C at 1.31 Å and 1 Li at 2.27 Å"}, "shortest_distances_of_other_pairs_Å": {"Li–Li": 3.38}, "lowest_mixture_of_other_formulas": [{"formula": "LiHCO3", "space_group": "P-1", "share_of_atoms": 0.545, "formation_energy_eV_per_atom": -1.627, "structure_is_by_analogy": true}, {"formula": "H2O", "space_group": "Cmc2_1", "share_of_atoms": 0.273, "formation_energy_eV_per_atom": -1.045, "structure_is_from": "the Materials Project"}, {"formula": "CO2", "space_group": "Pa-3", "share_of_atoms": 0.136, "formation_energy_eV_per_atom": -1.365, "structure_is_from": "the Materials Project"}, {"formula": "C", "share_of_atoms": 0.045}], "energy_above_that_mixture_meV_per_atom": 54}, "notes_on_the_results": {"notes": ["Through its 5 O, Li shares corners with 2 Li (Li–O–Li 112°). That count leaves out C.", "The strongest bonds, judged by their lengths, form layers, and the shortest contact between those is H–O at 1.44 Å. Between atoms other than H it is O–O at 2.49 Å.", "No moments survive from a start with parallel spins.", "The band gap is indirect, from the zone-boundary point k = (0, 0.5, 0) to Γ. The least direct gap lies at the zone-boundary point k = (0, 0.5, 0). Here k is in the reciprocal axes of the conventional cell."]}, "run_times": {"relaxation_and_ground_state": ["r²SCAN single point (11 atoms, 96 k-points, spin-polarised): 33 s on 4 vCPUs (Intel Xeon).", "r²SCAN relaxation, 2 runs (11 atoms): 8 s (96 k-points, 9 steps) and 12 s (396 k-points, 2 steps) on 16 vCPUs (Intel Xeon).", "r²SCAN single point with band energies (11 atoms, 96 k-points, bands at 319 k-points): 11 s on 16 vCPUs (Intel Xeon).", "r²SCAN single point with band energies, 2 runs (11 atoms, 96 k-points): 7 s (bands at 60 k-points) and 17 s (bands at 30 k-points) on 4 vCPUs (Intel Xeon).", "Together these used 12 vCPU-minutes."]}}